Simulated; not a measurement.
{"material": "amorphous Ga₀.₈Y₀.₂O₁.₅ on 4H-SiC", "family": "amorphous insulators on GaN and silicon carbide", "design": {"channel": "4H-SiC", "host": "Ga", "guest": "Y", "share": 0.2, "nitrogen": 0}, "what": "one periodic stack of amorphous Ga₀.₈Y₀.₂O₁.₅ and 4H-SiC(0001), with two interfaces", "formula": "Ga35Y9C120H24O78Si120", "method": "Quenched from the melt with the learned potential PET-MAD, and partly relaxed in r²SCAN with the channel's inner planes held. The barriers use this stack's line-up, HSE06 edges for the channel, and dielectric-dependent PBE0 edges for the vibrating glass. The channel is two mirrored halves, whose backs are capped with hydrogen and face each other across a gap.", "check_against_measurements": {"summary": "Barriers for holes were compared with 18 photoemission values from three groups, mostly of simple oxides on GaN. A change of insulator within one group's values was 0.63 eV off, against 1.03 eV for predicting no change, but among the metal oxides alone it was hardly better than predicting no change. Barriers for electrons failed the same check (1.6 eV off, no better than no change), and oxynitrides, the interface's own dipole and the other properties are unchecked.", "properties": {"barrier for holes": {"bar": "missed, with an error in a change of 0.63 eV, where 0.5 was allowed and predicting no change gives 1.03", "least_change_taken_as_resolved": "0.65 eV"}}, "failed": {"barrier for electrons": "an error in a change of 1.63 eV, against a bar of 0.50 and 1.60 for predicting no change"}}, "known_limit": "Against 12 measured cases on GaN and SiC, ten of this method's conduction edges were within about 0.8 eV, as often high as low. MgO's was about 3 eV too low, and that of an oxide of Al and Ti 1.5 eV too high. So a change in the barrier for electrons between insulators was no better than predicting none.", "caveats": ["By our own rule, a cell is partly crystallised if its cations' strongest Bragg peak is over half a perfect crystal's. Glassy ones have 0.15 to 0.4 of it, and some lie between.", "The hybrid's gaps of these glasses can miss those of real films by about 2 eV either way. Silica's is 9.9 eV against a measured 8.9 (Afanas'ev and Stesmans, 2000), and MgO's barriers on GaN are 2.3 eV for holes and 0.1 for electrons, against a measured 1.2 and 2.8 (Supardan and colleagues, 2019)."], "quench_ps": 14.1, "partly_crystallised": false, "strongest_bragg_peak_of_the_cations": 0.204, "barriers_ev": {"electrons": -0.732, "holes": 2.501}, "r2scan_gap_at_one_k_point_ev": 2.036, "largest_force_left_ev_angstrom": 0.077, "structure_from_learned_potential": {"lattice_angstrom": [[9.228, 5.328, 0.0], [-9.228, 5.328, 0.0], [0.0, 0.0, 45.37]], "sites_fractional": [["Si", 0.9964, 0.4973, 0.6047], ["Si", 0.1665, 0.8343, 0.6049], ["Si", 0.0015, 0.0001, 0.6043], ["Si", 0.1631, 0.3337, 0.6033], ["Si", 0.328, 0.6659, 0.6043], ["Si", 0.331, 0.1661, 0.6029], ["Si", 0.4974, 0.4997, 0.6032], ["Si", 0.6656, 0.8358, 0.6048], ["Si", 0.4978, 0.998, 0.6038], ["Si", 0.6634, 0.3332, 0.6028], ["Si", 0.828, 0.6639, 0.6046], ["Si", 0.8287, 0.1662, 0.6043], ["C", 0.1625, 0.6659, 0.5907], ["C", 0.3321, 0.9995, 0.5901], ["C", 0.1649, 0.1676, 0.5897], ["C", 0.331, 0.501, 0.5902], ["C", 0.497, 0.8311, 0.5904], ["C", 0.4976, 0.3333, 0.5894], ["C", 0.6642, 0.6678, 0.5904], ["C", 0.8335, 0.0012, 0.5908], ["C", 0.6628, 0.1654, 0.5899], ["C", 0.832, 0.4998, 0.5902], ["C", 0.998, 0.8309, 0.591], ["C", 0.9963, 0.3319, 0.5902], ["Si", 0.1656, 0.6666, 0.5488], ["Si", 0.3331, 0.9998, 0.5485], ["Si", 0.166, 0.1668, 0.5484], ["Si", 0.3331, 0.5005, 0.5485], ["Si", 0.4994, 0.8326, 0.5487], ["Si", 0.4996, 0.3332, 0.5482], ["Si", 0.6663, 0.6672, 0.5488], ["Si", 0.8336, 0.0004, 0.5489], ["Si", 0.6658, 0.1663, 0.5484], ["Si", 0.8336, 0.5004, 0.5486], ["Si", 0.9996, 0.8325, 0.549], ["Si", 0.9991, 0.3328, 0.5486], ["C", 0.1667, 0.5, 0.5348], ["C", 0.3333, 0.8333, 0.5348], ["C", 0.1667, 1.0, 0.5348], ["C", 0.3333, 0.3333, 0.5348], ["C", 0.5, 0.6667, 0.5348], ["C", 0.5, 0.1667, 0.5348], ["C", 0.6667, 0.5, 0.5348], ["C", 0.8333, 0.8333, 0.5348], ["C", 0.6667, 1.0, 0.5348], ["C", 0.8333, 0.3333, 0.5348], ["C", 0.0, 0.6667, 0.5348], ["C", 0.0, 0.1667, 0.5348], ["Si", 0.1667, 0.5, 0.493], ["Si", 0.3333, 0.8333, 0.493], ["Si", 0.1667, 1.0, 0.493], ["Si", 0.3333, 0.3333, 0.493], ["Si", 0.5, 0.6667, 0.493], ["Si", 0.5, 0.1667, 0.493], ["Si", 0.6667, 0.5, 0.493], ["Si", 0.8333, 0.8333, 0.493], ["Si", 0.6667, 1.0, 0.493], ["Si", 0.8333, 0.3333, 0.493], ["Si", 0.0, 0.6667, 0.493], ["Si", 0.0, 0.1667, 0.493], ["C", 0.1667, 0.6667, 0.4791], ["C", 0.3333, 0.0, 0.4791], ["C", 0.1667, 0.1667, 0.4791], ["C", 0.3333, 0.5, 0.4791], ["C", 0.5, 0.8333, 0.4791], ["C", 0.5, 0.3333, 0.4791], ["C", 0.6667, 0.6667, 0.4791], ["C", 0.8333, 0.0, 0.4791], ["C", 0.6667, 0.1667, 0.4791], ["C", 0.8333, 0.5, 0.4791], ["C", 0.0, 0.8333, 0.4791], ["C", 0.0, 0.3333, 0.4791], ["Si", 0.1667, 0.6667, 0.4375], ["Si", 0.3333, 0.0, 0.4375], ["Si", 0.1667, 0.1667, 0.4375], ["Si", 0.3333, 0.5, 0.4375], ["Si", 0.5, 0.8333, 0.4375], ["Si", 0.5, 0.3333, 0.4375], ["Si", 0.6667, 0.6667, 0.4375], ["Si", 0.8333, 0.0, 0.4375], ["Si", 0.6667, 0.1667, 0.4375], ["Si", 0.8333, 0.5, 0.4375], ["Si", 0.0, 0.8333, 0.4375], ["Si", 0.0, 0.3333, 0.4375], ["C", 1.0, 0.5, 0.4238], ["C", 0.1667, 0.8333, 0.4238], ["C", 0.0, 0.0, 0.4238], ["C", 0.1667, 0.3333, 0.4238], ["C", 0.3333, 0.6667, 0.4238], ["C", 0.3333, 0.1667, 0.4238], ["C", 0.5, 0.5, 0.4238], ["C", 0.6667, 0.8333, 0.4238], ["C", 0.5, 1.0, 0.4238], ["C", 0.6667, 0.3333, 0.4238], ["C", 0.8333, 0.6667, 0.4238], ["C", 0.8333, 0.1667, 0.4238], ["Si", 1.0, 0.5, 0.382], ["Si", 0.1667, 0.8333, 0.382], ["Si", 0.0, 0.0, 0.382], ["Si", 0.1667, 0.3333, 0.382], ["Si", 0.3333, 0.6667, 0.382], ["Si", 0.3333, 0.1667, 0.382], ["Si", 0.5, 0.5, 0.382], ["Si", 0.6667, 0.8333, 0.382], ["Si", 0.5, 1.0, 0.382], ["Si", 0.6667, 0.3333, 0.382], ["Si", 0.8333, 0.6667, 0.382], ["Si", 0.8333, 0.1667, 0.382], ["C", 0.1667, 0.6667, 0.3681], ["C", 0.3333, 0.0, 0.3681], ["C", 0.1667, 0.1667, 0.3681], ["C", 0.3333, 0.5, 0.3681], ["C", 0.5, 0.8333, 0.3681], ["C", 0.5, 0.3333, 0.3681], ["C", 0.6667, 0.6667, 0.3681], ["C", 0.8333, 0.0, 0.3681], ["C", 0.6667, 0.1667, 0.3681], ["C", 0.8333, 0.5, 0.3681], ["C", 0.0, 0.8333, 0.3681], ["C", 0.0, 0.3333, 0.3681], ["H", 0.1667, 0.6667, 0.3446], ["H", 0.3333, 0.0, 0.3446], ["H", 0.1667, 0.1667, 0.3446], ["H", 0.3333, 0.5, 0.3446], ["H", 0.5, 0.8333, 0.3446], ["H", 0.5, 0.3333, 0.3446], ["H", 0.6667, 0.6667, 0.3446], ["H", 0.8333, 0.0, 0.3446], ["H", 0.6667, 0.1667, 0.3446], ["H", 0.8333, 0.5, 0.3446], ["H", 0.0, 0.8333, 0.3446], ["H", 0.0, 0.3333, 0.3446], ["Si", 0.0029, 0.5038, 0.999], ["Si", 0.165, 0.8373, 0.0005], ["Si", 0.0058, 0.0105, 0.0007], ["Si", 0.1709, 0.3378, 0.9994], ["Si", 0.3341, 0.6707, 0.9991], ["Si", 0.3356, 0.172, 0.0002], ["Si", 0.5023, 0.5034, 0.9998], ["Si", 0.6739, 0.838, 0.9994], ["Si", 0.5027, 0.0037, 0.0002], ["Si", 0.6691, 0.3359, 0.0006], ["Si", 0.8312, 0.663, 0.9998], ["Si", 0.8366, 0.1709, 0.9987], ["C", 0.1677, 0.6704, 0.0135], ["C", 0.3344, 0.0032, 0.0134], ["C", 0.172, 0.1727, 0.0146], ["C", 0.3358, 0.5054, 0.0134], ["C", 0.5028, 0.8363, 0.0129], ["C", 0.5026, 0.3358, 0.0141], ["C", 0.6692, 0.6688, 0.0139], ["C", 0.8373, 0.0057, 0.0139], ["C", 0.6686, 0.1693, 0.0138], ["C", 0.8356, 0.5004, 0.0138], ["C", 0.9977, 0.8356, 0.0134], ["C", 0.003, 0.3378, 0.013], ["Si", 0.1668, 0.6669, 0.0552], ["Si", 0.3335, 0.0006, 0.0554], ["Si", 0.1677, 0.1679, 0.0557], ["Si", 0.3337, 0.5012, 0.0551], ["Si", 0.5004, 0.8336, 0.055], ["Si", 0.5003, 0.3336, 0.0555], ["Si", 0.6672, 0.6671, 0.0553], ["Si", 0.834, 0.0011, 0.0553], ["Si", 0.6671, 0.167, 0.0554], ["Si", 0.8337, 0.4998, 0.0555], ["Si", 0.9991, 0.8335, 0.0553], ["Si", 0.0004, 0.3341, 0.0549], ["C", 0.1667, 0.5, 0.0693], ["C", 0.3333, 0.8333, 0.0693], ["C", 0.1667, 1.0, 0.0693], ["C", 0.3333, 0.3333, 0.0693], ["C", 0.5, 0.6667, 0.0693], ["C", 0.5, 0.1667, 0.0693], ["C", 0.6667, 0.5, 0.0693], ["C", 0.8333, 0.8333, 0.0693], ["C", 0.6667, 1.0, 0.0693], ["C", 0.8333, 0.3333, 0.0693], ["C", 0.0, 0.6667, 0.0693], ["C", 0.0, 0.1667, 0.0693], ["Si", 0.1667, 0.5, 0.111], ["Si", 0.3333, 0.8333, 0.111], ["Si", 0.1667, 1.0, 0.111], ["Si", 0.3333, 0.3333, 0.111], ["Si", 0.5, 0.6667, 0.111], ["Si", 0.5, 0.1667, 0.111], ["Si", 0.6667, 0.5, 0.111], ["Si", 0.8333, 0.8333, 0.111], ["Si", 0.6667, 1.0, 0.111], ["Si", 0.8333, 0.3333, 0.111], ["Si", 0.0, 0.6667, 0.111], ["Si", 0.0, 0.1667, 0.111], ["C", 0.1667, 0.6667, 0.1249], ["C", 0.3333, 0.0, 0.1249], ["C", 0.1667, 0.1667, 0.1249], ["C", 0.3333, 0.5, 0.1249], ["C", 0.5, 0.8333, 0.1249], ["C", 0.5, 0.3333, 0.1249], ["C", 0.6667, 0.6667, 0.1249], ["C", 0.8333, 0.0, 0.1249], ["C", 0.6667, 0.1667, 0.1249], ["C", 0.8333, 0.5, 0.1249], ["C", 0.0, 0.8333, 0.1249], ["C", 0.0, 0.3333, 0.1249], ["Si", 0.1667, 0.6667, 0.1665], ["Si", 0.3333, 0.0, 0.1665], ["Si", 0.1667, 0.1667, 0.1665], ["Si", 0.3333, 0.5, 0.1665], ["Si", 0.5, 0.8333, 0.1665], ["Si", 0.5, 0.3333, 0.1665], ["Si", 0.6667, 0.6667, 0.1665], ["Si", 0.8333, 0.0, 0.1665], ["Si", 0.6667, 0.1667, 0.1665], ["Si", 0.8333, 0.5, 0.1665], ["Si", 0.0, 0.8333, 0.1665], ["Si", 0.0, 0.3333, 0.1665], ["C", 1.0, 0.5, 0.1802], ["C", 0.1667, 0.8333, 0.1802], ["C", 0.0, 0.0, 0.1802], ["C", 0.1667, 0.3333, 0.1802], ["C", 0.3333, 0.6667, 0.1802], ["C", 0.3333, 0.1667, 0.1802], ["C", 0.5, 0.5, 0.1802], ["C", 0.6667, 0.8333, 0.1802], ["C", 0.5, 1.0, 0.1802], ["C", 0.6667, 0.3333, 0.1802], ["C", 0.8333, 0.6667, 0.1802], ["C", 0.8333, 0.1667, 0.1802], ["Si", 1.0, 0.5, 0.222], ["Si", 0.1667, 0.8333, 0.222], ["Si", 0.0, 0.0, 0.222], ["Si", 0.1667, 0.3333, 0.222], ["Si", 0.3333, 0.6667, 0.222], ["Si", 0.3333, 0.1667, 0.222], ["Si", 0.5, 0.5, 0.222], ["Si", 0.6667, 0.8333, 0.222], ["Si", 0.5, 1.0, 0.222], ["Si", 0.6667, 0.3333, 0.222], ["Si", 0.8333, 0.6667, 0.222], ["Si", 0.8333, 0.1667, 0.222], ["C", 0.1667, 0.6667, 0.2359], ["C", 0.3333, 0.0, 0.2359], ["C", 0.1667, 0.1667, 0.2359], ["C", 0.3333, 0.5, 0.2359], ["C", 0.5, 0.8333, 0.2359], ["C", 0.5, 0.3333, 0.2359], ["C", 0.6667, 0.6667, 0.2359], ["C", 0.8333, 0.0, 0.2359], ["C", 0.6667, 0.1667, 0.2359], ["C", 0.8333, 0.5, 0.2359], ["C", 0.0, 0.8333, 0.2359], ["C", 0.0, 0.3333, 0.2359], ["H", 0.1667, 0.6667, 0.2595], ["H", 0.3333, 0.0, 0.2595], ["H", 0.1667, 0.1667, 0.2595], ["H", 0.3333, 0.5, 0.2595], ["H", 0.5, 0.8333, 0.2595], ["H", 0.5, 0.3333, 0.2595], ["H", 0.6667, 0.6667, 0.2595], ["H", 0.8333, 0.0, 0.2595], ["H", 0.6667, 0.1667, 0.2595], ["H", 0.8333, 0.5, 0.2595], ["H", 0.0, 0.8333, 0.2595], ["H", 0.0, 0.3333, 0.2595], ["Ga", 0.1587, 0.4978, 0.6649], ["O", 0.4851, 0.8198, 0.6874], ["O", 0.1512, 0.8348, 0.9642], ["O", 0.8144, 0.0169, 0.689], ["Ga", 0.6512, 0.4915, 0.664], ["O", 0.3399, 0.371, 0.9119], ["O", 0.8859, 0.0228, 0.86], ["O", 0.8321, 0.1746, 0.9636], ["O", 0.0126, 0.6629, 0.9166], ["O", 0.6846, 0.4952, 0.9095], ["Y", 0.9653, 0.8428, 0.9387], ["Ga", 0.3397, 0.8375, 0.6638], ["O", 0.7808, 0.0057, 0.8041], ["O", 0.4806, 0.2856, 0.8457], ["Ga", 0.7578, 0.177, 0.8076], ["O", 0.5853, 0.8247, 0.8588], ["Ga", 0.4366, 0.627, 0.7707], ["O", 0.1717, 0.3471, 0.6396], ["Ga", 0.4405, 0.9172, 0.7816], ["O", 0.5046, 0.0147, 0.9636], ["O", 0.187, 0.8511, 0.6413], ["O", 0.1869, 0.2141, 0.8604], ["O", 0.1729, 0.0423, 0.9132], ["Ga", 0.5232, 0.2316, 0.7768], ["O", 0.3375, 0.3519, 0.8065], ["Ga", 0.1931, 0.2132, 0.9383], ["O", 0.4853, 0.3382, 0.6856], ["O", 0.6529, 0.1573, 0.6871], ["O", 0.532, 0.6398, 0.8061], ["O", 0.3437, 0.1783, 0.963], ["Ga", 0.9258, 0.1771, 0.7108], ["O", 0.3095, 0.4791, 0.6859], ["Ga", 0.2942, 0.1845, 0.8291], ["O", 0.0382, 0.8744, 0.6931], ["Y", 0.6584, 0.3249, 0.8744], ["Ga", 0.1963, 0.7873, 0.8295], ["O", 0.5988, 0.1077, 0.7823], ["O", 0.7844, 0.4641, 0.6888], ["O", 0.5781, 0.6875, 0.9118], ["Ga", 0.9594, 0.0657, 0.8228], ["O", 0.0381, 0.2429, 0.8019], ["O", 0.77, 0.7616, 0.7587], ["O", 0.03, 0.6339, 0.8468], ["Ga", 0.5066, 0.1751, 0.9466], ["O", 0.7033, 0.1637, 0.8476], ["O", 0.3072, 0.6643, 0.6409], ["Ga", 0.2056, 0.42, 0.8095], ["O", 0.8279, 0.3421, 0.9111], ["O", 0.0902, 0.7855, 0.7969], ["O", 0.4972, 0.9831, 0.6401], ["Ga", 0.7302, 0.9039, 0.767], ["O", 0.3736, 0.8126, 0.818], ["Ga", 0.4782, 0.6461, 0.6974], ["O", 0.3262, 0.6826, 0.9626], ["O", 0.0953, 0.2935, 0.7325], ["Ga", 0.8635, 0.1973, 0.9245], ["O", 0.8299, 0.6447, 0.9634], ["Ga", 0.5396, 0.4664, 0.8217], ["Y", 0.7005, 0.7041, 0.8727], ["Ga", 0.3088, 0.9867, 0.8997], ["O", 0.0276, 0.0294, 0.965], ["O", 0.4858, 0.1526, 0.9065], ["O", 0.3628, 0.105, 0.8], ["O", 0.2473, 0.5489, 0.7801], ["Ga", 0.833, 0.4859, 0.9366], ["O", 0.3225, 0.1666, 0.6388], ["Ga", 0.046, 0.0645, 0.885], ["O", 0.1482, 0.0874, 0.7556], ["O", 0.0058, 0.5203, 0.9623], ["O", 0.7318, 0.5503, 0.8412], ["O", 0.9345, 0.8369, 0.8882], ["Ga", 0.5266, 0.5085, 0.9261], ["O", 0.53, 0.8273, 0.7624], ["Ga", 0.1774, 0.0115, 0.6661], ["O", 0.0146, 0.9931, 0.64], ["Y", 0.152, 0.8117, 0.7226], ["O", 0.9924, 0.4791, 0.641], ["O", 0.862, 0.3667, 0.801], ["O", 0.503, 0.4968, 0.9649], ["Y", 0.698, 0.5638, 0.7373], ["O", 0.6745, 0.8524, 0.6407], ["Ga", 0.324, 0.3286, 0.6607], ["O", 0.6525, 0.6413, 0.6916], ["Ga", 0.7054, 0.016, 0.8669], ["O", 0.1763, 0.335, 0.9641], ["Ga", 0.9574, 0.5123, 0.7075], ["O", 0.467, 0.5505, 0.7364], ["O", 0.331, 0.9862, 0.6894], ["O", 0.4932, 0.4859, 0.6394], ["Ga", 0.3056, 0.4043, 0.8733], ["O", 0.0236, 0.1774, 0.9137], ["Y", 0.303, 0.2998, 0.7254], ["O", 0.628, 0.4327, 0.7844], ["O", 0.8069, 0.6539, 0.6406], ["Ga", 0.6536, 0.9945, 0.6667], ["Ga", 0.0357, 0.7375, 0.8789], ["O", 0.957, 0.3481, 0.6909], ["O", 0.1982, 0.1766, 0.6866], ["Ga", 0.1749, 0.6972, 0.9427], ["Ga", 0.1831, 0.9767, 0.7826], ["O", 0.808, 0.1668, 0.6402], ["O", 0.3026, 0.9184, 0.7577], ["O", 0.2142, 0.9013, 0.8641], ["O", 0.9374, 0.6061, 0.7393], ["O", 0.1031, 0.0252, 0.8173], ["Y", 0.5323, 0.8449, 0.9326], ["O", 0.6688, 0.3361, 0.9633], ["O", 0.2468, 0.5148, 0.8466], ["O", 0.6832, 0.8427, 0.9642], ["O", 0.485, 0.534, 0.8585], ["O", 0.7061, 0.032, 0.907], ["Ga", 0.4365, 0.6832, 0.8365], ["Ga", 0.496, 0.1725, 0.6989], ["Y", 0.8444, 0.8412, 0.6719], ["O", 0.6675, 0.3433, 0.6389], ["O", 0.3166, 0.8297, 0.9152], ["O", 0.8509, 0.0792, 0.7481], ["Ga", 0.8001, 0.3163, 0.6633], ["Ga", 0.0362, 0.1718, 0.7644], ["O", 0.4859, 0.2439, 0.7372], ["Y", 0.8805, 0.5658, 0.8049], ["O", 0.1482, 0.6398, 0.6925]]}, "structure_after_r2scan": {"lattice_angstrom": [[9.228, 5.328, 0.0], [-9.228, 5.328, 0.0], [0.0, 0.0, 45.37]], "sites_fractional": [["Si", 0.9967, 0.4952, 0.6047], ["Si", 0.1667, 0.8325, 0.6048], ["Si", 0.0015, 0.9982, 0.6042], ["Si", 0.1635, 0.3315, 0.6034], ["Si", 0.3284, 0.6637, 0.6041], ["Si", 0.3313, 0.1641, 0.6028], ["Si", 0.4976, 0.4975, 0.6032], ["Si", 0.6657, 0.8337, 0.6047], ["Si", 0.4976, 0.9957, 0.604], ["Si", 0.6638, 0.3314, 0.6029], ["Si", 0.8282, 0.6619, 0.6046], ["Si", 0.8288, 0.1642, 0.6043], ["C", 0.1627, 0.6641, 0.5908], ["C", 0.3324, 0.9978, 0.5901], ["C", 0.1651, 0.1657, 0.5898], ["C", 0.3313, 0.499, 0.5903], ["C", 0.4972, 0.8295, 0.5905], ["C", 0.498, 0.3315, 0.5895], ["C", 0.6641, 0.6659, 0.5906], ["C", 0.8336, 0.9996, 0.5909], ["C", 0.6628, 0.1636, 0.5901], ["C", 0.8322, 0.4981, 0.5904], ["C", 0.998, 0.8292, 0.591], ["C", 0.9967, 0.3301, 0.5903], ["Si", 0.1655, 0.6662, 0.5489], ["Si", 0.3333, 0.9995, 0.5485], ["Si", 0.166, 0.1665, 0.5484], ["Si", 0.3332, 0.5002, 0.5485], ["Si", 0.4994, 0.8323, 0.5487], ["Si", 0.4997, 0.3329, 0.5482], ["Si", 0.6662, 0.6668, 0.5488], ["Si", 0.8337, 0.0002, 0.5489], ["Si", 0.6657, 0.1659, 0.5485], ["Si", 0.8338, 0.5001, 0.5487], ["Si", 0.9996, 0.8321, 0.549], ["Si", 0.9992, 0.3324, 0.5486], ["C", 0.1667, 0.5, 0.5348], ["C", 0.3333, 0.8333, 0.5348], ["C", 0.1667, 1.0, 0.5348], ["C", 0.3333, 0.3333, 0.5348], ["C", 0.5, 0.6667, 0.5348], ["C", 0.5, 0.1667, 0.5348], ["C", 0.6667, 0.5, 0.5348], ["C", 0.8333, 0.8333, 0.5348], ["C", 0.6667, 1.0, 0.5348], ["C", 0.8333, 0.3333, 0.5348], ["C", 0.0, 0.6667, 0.5348], ["C", 0.0, 0.1667, 0.5348], ["Si", 0.1667, 0.5, 0.493], ["Si", 0.3333, 0.8333, 0.493], ["Si", 0.1667, 1.0, 0.493], ["Si", 0.3333, 0.3333, 0.493], ["Si", 0.5, 0.6667, 0.493], ["Si", 0.5, 0.1667, 0.493], ["Si", 0.6667, 0.5, 0.493], ["Si", 0.8333, 0.8333, 0.493], ["Si", 0.6667, 1.0, 0.493], ["Si", 0.8333, 0.3333, 0.493], ["Si", 0.0, 0.6667, 0.493], ["Si", 0.0, 0.1667, 0.493], ["C", 0.1667, 0.6667, 0.4791], ["C", 0.3333, 0.0, 0.4791], ["C", 0.1667, 0.1667, 0.4791], ["C", 0.3333, 0.5, 0.4791], ["C", 0.5, 0.8333, 0.4791], ["C", 0.5, 0.3333, 0.4791], ["C", 0.6667, 0.6667, 0.4791], ["C", 0.8333, 0.0, 0.4791], ["C", 0.6667, 0.1667, 0.4791], ["C", 0.8333, 0.5, 0.4791], ["C", 0.0, 0.8333, 0.4791], ["C", 0.0, 0.3333, 0.4791], ["Si", 0.1667, 0.6667, 0.4375], ["Si", 0.3333, 0.0, 0.4375], ["Si", 0.1667, 0.1667, 0.4375], ["Si", 0.3333, 0.5, 0.4375], ["Si", 0.5, 0.8333, 0.4375], ["Si", 0.5, 0.3333, 0.4375], ["Si", 0.6667, 0.6667, 0.4375], ["Si", 0.8333, 0.0, 0.4375], ["Si", 0.6667, 0.1667, 0.4375], ["Si", 0.8333, 0.5, 0.4375], ["Si", 0.0, 0.8333, 0.4375], ["Si", 0.0, 0.3333, 0.4375], ["C", 1.0, 0.5, 0.4238], ["C", 0.1667, 0.8333, 0.4238], ["C", 0.0, 0.0, 0.4238], ["C", 0.1667, 0.3333, 0.4238], ["C", 0.3333, 0.6667, 0.4238], ["C", 0.3333, 0.1667, 0.4238], ["C", 0.5, 0.5, 0.4238], ["C", 0.6667, 0.8333, 0.4238], ["C", 0.5, 1.0, 0.4238], ["C", 0.6667, 0.3333, 0.4238], ["C", 0.8333, 0.6667, 0.4238], ["C", 0.8333, 0.1667, 0.4238], ["Si", 1.0, 0.5, 0.382], ["Si", 0.1667, 0.8333, 0.382], ["Si", 0.0, 0.0, 0.382], ["Si", 0.1667, 0.3333, 0.382], ["Si", 0.3333, 0.6667, 0.382], ["Si", 0.3333, 0.1667, 0.382], ["Si", 0.5, 0.5, 0.382], ["Si", 0.6667, 0.8333, 0.382], ["Si", 0.5, 1.0, 0.382], ["Si", 0.6667, 0.3333, 0.382], ["Si", 0.8333, 0.6667, 0.382], ["Si", 0.8333, 0.1667, 0.382], ["C", 0.1667, 0.6667, 0.3681], ["C", 0.3333, 0.0, 0.3681], ["C", 0.1667, 0.1667, 0.3681], ["C", 0.3333, 0.5, 0.3681], ["C", 0.5, 0.8333, 0.3681], ["C", 0.5, 0.3333, 0.3681], ["C", 0.6667, 0.6667, 0.3681], ["C", 0.8333, 0.0, 0.3681], ["C", 0.6667, 0.1667, 0.3681], ["C", 0.8333, 0.5, 0.3681], ["C", 0.0, 0.8333, 0.3681], ["C", 0.0, 0.3333, 0.3681], ["H", 0.1667, 0.6667, 0.3446], ["H", 0.3333, 0.0, 0.3446], ["H", 0.1667, 0.1667, 0.3446], ["H", 0.3333, 0.5, 0.3446], ["H", 0.5, 0.8333, 0.3446], ["H", 0.5, 0.3333, 0.3446], ["H", 0.6667, 0.6667, 0.3446], ["H", 0.8333, 0.0, 0.3446], ["H", 0.6667, 0.1667, 0.3446], ["H", 0.8333, 0.5, 0.3446], ["H", 0.0, 0.8333, 0.3446], ["H", 0.0, 0.3333, 0.3446], ["Si", 0.0022, 0.5014, 0.9995], ["Si", 0.1649, 0.8353, 0.0006], ["Si", 0.0053, 0.0084, 0.0008], ["Si", 0.17, 0.3357, 0.9995], ["Si", 0.3334, 0.6684, 0.9995], ["Si", 0.3353, 0.1701, 0.0005], ["Si", 0.5016, 0.5014, 0.0001], ["Si", 0.6733, 0.8359, 0.9997], ["Si", 0.5023, 0.0018, 0.0004], ["Si", 0.6685, 0.3342, 0.0009], ["Si", 0.8302, 0.6608, 0.0], ["Si", 0.8359, 0.1688, 0.999], ["C", 0.1672, 0.6687, 0.0136], ["C", 0.334, 0.0014, 0.0134], ["C", 0.1715, 0.1709, 0.0146], ["C", 0.3351, 0.5033, 0.0134], ["C", 0.5024, 0.8346, 0.0129], ["C", 0.5022, 0.3344, 0.0141], ["C", 0.6684, 0.6669, 0.0139], ["C", 0.8369, 0.0039, 0.0139], ["C", 0.6683, 0.1678, 0.0138], ["C", 0.835, 0.4986, 0.0139], ["C", 0.9974, 0.8339, 0.0133], ["C", 0.0024, 0.3357, 0.0131], ["Si", 0.1667, 0.6666, 0.0553], ["Si", 0.3334, 0.0002, 0.0554], ["Si", 0.1677, 0.1676, 0.0557], ["Si", 0.3335, 0.5008, 0.0551], ["Si", 0.5004, 0.8333, 0.0551], ["Si", 0.5002, 0.3333, 0.0556], ["Si", 0.6671, 0.6668, 0.0553], ["Si", 0.834, 0.0008, 0.0553], ["Si", 0.6671, 0.1667, 0.0554], ["Si", 0.8335, 0.4994, 0.0556], ["Si", 0.9988, 0.8332, 0.0553], ["Si", 0.0004, 0.3337, 0.055], ["C", 0.1667, 0.5, 0.0693], ["C", 0.3333, 0.8333, 0.0693], ["C", 0.1667, 1.0, 0.0693], ["C", 0.3333, 0.3333, 0.0693], ["C", 0.5, 0.6667, 0.0693], ["C", 0.5, 0.1667, 0.0693], ["C", 0.6667, 0.5, 0.0693], ["C", 0.8333, 0.8333, 0.0693], ["C", 0.6667, 1.0, 0.0693], ["C", 0.8333, 0.3333, 0.0693], ["C", 0.0, 0.6667, 0.0693], ["C", 0.0, 0.1667, 0.0693], ["Si", 0.1667, 0.5, 0.111], ["Si", 0.3333, 0.8333, 0.111], ["Si", 0.1667, 1.0, 0.111], ["Si", 0.3333, 0.3333, 0.111], ["Si", 0.5, 0.6667, 0.111], ["Si", 0.5, 0.1667, 0.111], ["Si", 0.6667, 0.5, 0.111], ["Si", 0.8333, 0.8333, 0.111], ["Si", 0.6667, 1.0, 0.111], ["Si", 0.8333, 0.3333, 0.111], ["Si", 0.0, 0.6667, 0.111], ["Si", 0.0, 0.1667, 0.111], ["C", 0.1667, 0.6667, 0.1249], ["C", 0.3333, 0.0, 0.1249], ["C", 0.1667, 0.1667, 0.1249], ["C", 0.3333, 0.5, 0.1249], ["C", 0.5, 0.8333, 0.1249], ["C", 0.5, 0.3333, 0.1249], ["C", 0.6667, 0.6667, 0.1249], ["C", 0.8333, 0.0, 0.1249], ["C", 0.6667, 0.1667, 0.1249], ["C", 0.8333, 0.5, 0.1249], ["C", 0.0, 0.8333, 0.1249], ["C", 0.0, 0.3333, 0.1249], ["Si", 0.1667, 0.6667, 0.1665], ["Si", 0.3333, 0.0, 0.1665], ["Si", 0.1667, 0.1667, 0.1665], ["Si", 0.3333, 0.5, 0.1665], ["Si", 0.5, 0.8333, 0.1665], ["Si", 0.5, 0.3333, 0.1665], ["Si", 0.6667, 0.6667, 0.1665], ["Si", 0.8333, 0.0, 0.1665], ["Si", 0.6667, 0.1667, 0.1665], ["Si", 0.8333, 0.5, 0.1665], ["Si", 0.0, 0.8333, 0.1665], ["Si", 0.0, 0.3333, 0.1665], ["C", 1.0, 0.5, 0.1802], ["C", 0.1667, 0.8333, 0.1802], ["C", 0.0, 0.0, 0.1802], ["C", 0.1667, 0.3333, 0.1802], ["C", 0.3333, 0.6667, 0.1802], ["C", 0.3333, 0.1667, 0.1802], ["C", 0.5, 0.5, 0.1802], ["C", 0.6667, 0.8333, 0.1802], ["C", 0.5, 1.0, 0.1802], ["C", 0.6667, 0.3333, 0.1802], ["C", 0.8333, 0.6667, 0.1802], ["C", 0.8333, 0.1667, 0.1802], ["Si", 1.0, 0.5, 0.222], ["Si", 0.1667, 0.8333, 0.222], ["Si", 0.0, 0.0, 0.222], ["Si", 0.1667, 0.3333, 0.222], ["Si", 0.3333, 0.6667, 0.222], ["Si", 0.3333, 0.1667, 0.222], ["Si", 0.5, 0.5, 0.222], ["Si", 0.6667, 0.8333, 0.222], ["Si", 0.5, 1.0, 0.222], ["Si", 0.6667, 0.3333, 0.222], ["Si", 0.8333, 0.6667, 0.222], ["Si", 0.8333, 0.1667, 0.222], ["C", 0.1667, 0.6667, 0.2359], ["C", 0.3333, 0.0, 0.2359], ["C", 0.1667, 0.1667, 0.2359], ["C", 0.3333, 0.5, 0.2359], ["C", 0.5, 0.8333, 0.2359], ["C", 0.5, 0.3333, 0.2359], ["C", 0.6667, 0.6667, 0.2359], ["C", 0.8333, 0.0, 0.2359], ["C", 0.6667, 0.1667, 0.2359], ["C", 0.8333, 0.5, 0.2359], ["C", 0.0, 0.8333, 0.2359], ["C", 0.0, 0.3333, 0.2359], ["H", 0.1667, 0.6667, 0.2595], ["H", 0.3333, 0.0, 0.2595], ["H", 0.1667, 0.1667, 0.2595], ["H", 0.3333, 0.5, 0.2595], ["H", 0.5, 0.8333, 0.2595], ["H", 0.5, 0.3333, 0.2595], ["H", 0.6667, 0.6667, 0.2595], ["H", 0.8333, 0.0, 0.2595], ["H", 0.6667, 0.1667, 0.2595], ["H", 0.8333, 0.5, 0.2595], ["H", 0.0, 0.8333, 0.2595], ["H", 0.0, 0.3333, 0.2595], ["Ga", 0.1615, 0.4942, 0.6642], ["O", 0.4856, 0.8143, 0.6875], ["O", 0.1506, 0.8305, 0.9642], ["O", 0.813, 0.0125, 0.6892], ["Ga", 0.6528, 0.4883, 0.6636], ["O", 0.3382, 0.3641, 0.9122], ["O", 0.8904, 0.0208, 0.86], ["O", 0.831, 0.1707, 0.9637], ["O", 0.0117, 0.6565, 0.9168], ["O", 0.6836, 0.4894, 0.9095], ["Y", 0.9658, 0.8384, 0.9392], ["Ga", 0.3377, 0.8303, 0.6639], ["O", 0.783, 0.9975, 0.8042], ["O", 0.483, 0.2753, 0.8457], ["Ga", 0.7574, 0.1677, 0.8081], ["O", 0.5888, 0.8143, 0.8587], ["Ga", 0.4398, 0.619, 0.7705], ["O", 0.172, 0.3426, 0.6398], ["Ga", 0.4415, 0.9097, 0.7819], ["O", 0.5038, 0.0113, 0.9636], ["O", 0.1868, 0.8477, 0.6413], ["O", 0.1896, 0.2048, 0.8604], ["O", 0.1742, 0.0365, 0.9133], ["Ga", 0.5236, 0.2227, 0.7765], ["O", 0.3393, 0.3407, 0.8065], ["Ga", 0.1909, 0.2071, 0.9391], ["O", 0.4874, 0.3347, 0.6859], ["O", 0.6533, 0.1533, 0.6872], ["O", 0.5329, 0.629, 0.8061], ["O", 0.3436, 0.1756, 0.9631], ["Ga", 0.9249, 0.1721, 0.7109], ["O", 0.31, 0.4742, 0.6862], ["Ga", 0.2965, 0.174, 0.8294], ["O", 0.0376, 0.8709, 0.6926], ["Y", 0.6609, 0.3167, 0.8748], ["Ga", 0.1975, 0.7773, 0.83], ["O", 0.6003, 0.1001, 0.7824], ["O", 0.7848, 0.4605, 0.6891], ["O", 0.5747, 0.6796, 0.912], ["Ga", 0.962, 0.0585, 0.8227], ["O", 0.0416, 0.2329, 0.8013], ["O", 0.7704, 0.7514, 0.7592], ["O", 0.0302, 0.6258, 0.8474], ["Ga", 0.5063, 0.1718, 0.9469], ["O", 0.702, 0.1525, 0.848], ["O", 0.3085, 0.66, 0.6408], ["Ga", 0.208, 0.4097, 0.8091], ["O", 0.8272, 0.3359, 0.9116], ["O", 0.0918, 0.7762, 0.7975], ["O", 0.4959, 0.9785, 0.6404], ["Ga", 0.7316, 0.8946, 0.7672], ["O", 0.3743, 0.8023, 0.8182], ["Ga", 0.4798, 0.641, 0.6972], ["O", 0.3255, 0.6791, 0.9628], ["O", 0.096, 0.2831, 0.7324], ["Ga", 0.8627, 0.1903, 0.9248], ["O", 0.8292, 0.6416, 0.9634], ["Ga", 0.5413, 0.4559, 0.8218], ["Y", 0.6996, 0.6907, 0.8739], ["Ga", 0.3099, 0.981, 0.9001], ["O", 0.0279, 0.0255, 0.9649], ["O", 0.4871, 0.1468, 0.9068], ["O", 0.3645, 0.0949, 0.8], ["O", 0.2495, 0.5358, 0.7793], ["Ga", 0.8331, 0.4813, 0.9372], ["O", 0.3237, 0.1636, 0.6389], ["Ga", 0.0475, 0.0582, 0.8852], ["O", 0.1485, 0.074, 0.7552], ["O", 0.0048, 0.5165, 0.9626], ["O", 0.7328, 0.5411, 0.8413], ["O", 0.9352, 0.8306, 0.8884], ["Ga", 0.5246, 0.5013, 0.9266], ["O", 0.5317, 0.8195, 0.7633], ["Ga", 0.177, 0.0068, 0.6655], ["O", 0.0144, 0.9911, 0.64], ["Y", 0.1524, 0.8121, 0.7224], ["O", 0.9928, 0.4757, 0.6412], ["O", 0.8637, 0.3578, 0.8024], ["O", 0.5018, 0.494, 0.9651], ["Y", 0.7001, 0.5559, 0.7366], ["O", 0.6746, 0.8487, 0.6408], ["Ga", 0.3252, 0.3243, 0.6605], ["O", 0.6541, 0.6372, 0.6916], ["Ga", 0.7071, 0.0058, 0.8672], ["O", 0.1741, 0.3312, 0.9641], ["Ga", 0.9618, 0.5127, 0.7064], ["O", 0.4708, 0.5445, 0.7361], ["O", 0.3314, 0.9813, 0.6895], ["O", 0.4934, 0.4826, 0.6397], ["Ga", 0.3062, 0.3948, 0.8734], ["O", 0.0231, 0.1701, 0.9139], ["Y", 0.3058, 0.2955, 0.725], ["O", 0.6299, 0.4232, 0.7843], ["O", 0.808, 0.6511, 0.6407], ["Ga", 0.653, 0.9901, 0.6664], ["Ga", 0.0375, 0.7319, 0.8793], ["O", 0.9573, 0.3447, 0.6914], ["O", 0.2012, 0.1722, 0.6866], ["Ga", 0.1732, 0.6914, 0.9432], ["Ga", 0.1844, 0.9669, 0.783], ["O", 0.8085, 0.1634, 0.6404], ["O", 0.3032, 0.9081, 0.7579], ["O", 0.2165, 0.8936, 0.8644], ["O", 0.9417, 0.6043, 0.7386], ["O", 0.1043, 0.0159, 0.8172], ["Y", 0.531, 0.8388, 0.9335], ["O", 0.6681, 0.3334, 0.9633], ["O", 0.2492, 0.5051, 0.8461], ["O", 0.6826, 0.8391, 0.9643], ["O", 0.4857, 0.5227, 0.8586], ["O", 0.707, 0.0237, 0.9072], ["Ga", 0.4396, 0.6739, 0.8365], ["Ga", 0.4956, 0.1671, 0.6985], ["Y", 0.844, 0.8385, 0.6712], ["O", 0.6682, 0.3402, 0.6392], ["O", 0.315, 0.8229, 0.9155], ["O", 0.8513, 0.0689, 0.748], ["Ga", 0.8007, 0.312, 0.6632], ["Ga", 0.0369, 0.159, 0.7638], ["O", 0.4852, 0.2358, 0.7371], ["Y", 0.882, 0.5577, 0.8051], ["O", 0.1529, 0.6398, 0.6917]]}, "definitions": "The barrier for holes is the channel's valence edge less the insulator's, and that for electrons is the insulator's conduction edge less the channel's. By our own rule, the glass's valence edge passes over one filled level for every 20 anions, which in oxides usually puts it 0.2 to 0.7 eV under the highest, and with nitrogen can put it further. Its conduction edge passes over up to as many empty levels that are spread over fewer than ten atoms.", "run_times": ["r²SCAN and HSE06 on the channel's crystal (8 atoms): 8 s on 16 vCPUs (Intel Xeon).", "melt, quench and vibrations of the glass with PET-MAD, 6 runs (115 atoms): 2,628 to 3,649 s each on 4 vCPUs (AMD EPYC).", "r²SCAN relaxation of the glass in the DFT code, 6 runs (115 atoms): 201 to 495 s each on 16 vCPUs (AMD EPYC).", "levels of the glass in the DFT code, once with HSE06 and twice with dielectric-dependent PBE0, 6 runs (115 atoms): 337 to 720 s each on 16 vCPUs (AMD EPYC, Intel Xeon).", "melt and quench of the insulator on the channel with PET-MAD, 10 runs (290 atoms): 922 to 2,037 s each on 16 vCPUs (AMD EPYC, Intel Xeon).", "r²SCAN relaxation of the stack in the DFT code, 10 runs (386 atoms): 173 to 498 s each on 16 vCPUs (AMD EPYC, Intel Xeon)."]}